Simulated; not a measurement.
{"series": "the dangling bonds of one stack, in a stack of SiO₂ on the polar faces of 4H-SiC (model 2)", "what_changes": "its site", "about": "These values are gathered from the members' own records, and the series may have further members that aren't given here. A pair of members is compared in the methods that have both. The methods disagree on it if two put it in opposite orders, each by more than any stated margin, and it's otherwise too close to tell if one is within that margin. Signs are counted likewise. A percentage is null where the mean size is within the margin. Agreement between methods doesn't show that they're right.", "quantities": [{"quantity": "the level +1/0, in eV over the valence edge of 4H-SiC", "methods_and_checks": ["Plane-wave PAW DFT, with waves that fade out about a cutoff of 510 eV and end at 561, the one k-point (¼, ¼, ¼) and 0.01 eV of Gaussian smearing. The meta-GGA r²SCAN and the screened hybrid HSE06 each relaxed all the atoms, at a fixed lattice. Each cell is a periodic stack of 200 to 350 atoms or so, and a charge's images are corrected for in a model of layered dielectrics. Each charge has the lowest form that a search found near that site with the charge kept at the defect. Where a level lies outside the stack's gap, one of its charges is only metastable, and may lie several eV over a form that gives its carrier to the bands. A layer's band edges are calculated apart, in the same functional on a k-mesh, and lined up by the potential at its inner atoms. They are the bulk material's, and lack a thin layer's confinement, though a monolayer's are those of the lone sheet. A crystal's have r²SCAN's shift from spin–orbit coupling, which nothing else has, and a glass's lie in the tails of its bands. Against 10 measured levels of dangling bonds at Si and SiC under SiO₂, HSE06 was 0.58 eV off on average (28% of the gap). That failed our check, as it did no better between like cases than predicting no change. On Si its +1/0 levels were on average 0.31 eV too low (28%), and its 0/−1 levels 0.13 eV too high (12%). On SiC those of a C adatom over a second-layer C, which may not be the measured centre, were 2.01 eV too high (62%). On the hollow site, which was tried afterwards, its +1/0 level was 0.43 eV too low (13%), and its 0/−1 level 0.92 eV too high (28%). Against 46 measured levels of main-group defects in bulk crystals, placed in the middle of such stacks' channels, HSE06 gave a value for 43, and was 0.13 eV off on average (7% of the gap). That missed our marks, but beat predicting no change between like cases. Against 24 measured levels of transition metals placed likewise, HSE06 was 0.18 eV off on average (13% of the gap). That passed our check. Against 9 measured levels in insulators, which are less surely assigned, HSE06 gave a value for 7, and was 0.54 eV off on average (8% of the insulator's calculated gap), mostly too low. That missed our marks, but beat predicting no change between like cases. Against 36 measured valence offsets at insulators, HSE06 was 0.73 eV off on average (36% of their size), mostly too low. That missed our marks, but beat predicting no change between like cases. HSE06's isotropic hyperfine couplings were a median of 22% from 9 measured ones. That missed our marks, but beat predicting no change between like cases. On SiO₂ on the polar faces of 4H-SiC (model 2): The disorder of so small a cell leaves a built-in field of about 0.6 V/nm in the film, in HSE06, which shifts its levels with depth."], "members": [{"member": "a dangling bond on C, backed by three Si (a C adatom over a second-layer C), 0.4 Å into the amorphous SiO₂ from interface 1, the Si face, (0001), of 4H-SiC under SiO₂ (at H182)", "HSE06": 2.53, "HISS": 2.88, "TASK": 2.17, "r²SCAN": 2.05}, {"member": "a dangling bond on C, backed by three Si, 0.9 Å into the 4H-SiC from interface 2, the C face, (000-1), of 4H-SiC under SiO₂ (at H184)", "HSE06": -0.25, "HISS": -0.22, "TASK": -0.42}, {"member": "a dangling bond on C, backed by three Si, 1.0 Å into the 4H-SiC from interface 2, the C face, (000-1), of 4H-SiC under SiO₂ (at H185)", "HSE06": -0.26, "HISS": -0.24, "TASK": -0.38}, {"member": "a dangling bond on Si, backed by three C, 0.8 Å into the 4H-SiC from interface 1, the Si face, (0001), of 4H-SiC under SiO₂ (at H183)", "HSE06": 1.77, "HISS": 2.07, "TASK": 1.48, "r²SCAN": 1.27}], "agreement": {"margin": 0.05, "HISS against HSE06": {"on_each_member's_sign": {"agree": 4, "disagree": 0}, "on_each_pair's_order": {"agree": 5, "disagree": 0, "too_close_to_tell": 1}, "mean_difference": 0.175, "mean_absolute_difference_as_percent_of_the_mean_size": 14.6, "mean_absolute_difference_in_changes_between_members_as_percent_of_their_mean_size": 12.1}, "TASK against HSE06": {"on_each_member's_sign": {"agree": 4, "disagree": 0}, "on_each_pair's_order": {"agree": 5, "disagree": 0, "too_close_to_tell": 1}, "mean_difference": -0.235, "mean_absolute_difference_as_percent_of_the_mean_size": 19.5, "mean_absolute_difference_in_changes_between_members_as_percent_of_their_mean_size": 8.1}, "r²SCAN against HSE06": {"on_each_member's_sign": {"agree": 2, "disagree": 0}, "on_each_pair's_order": {"agree": 1, "disagree": 0}, "mean_difference": -0.49, "mean_absolute_difference_as_percent_of_the_mean_size": 22.8, "mean_absolute_difference_in_changes_between_members_as_percent_of_their_mean_size": 2.6}}}, {"quantity": "the level 0/−1, in eV over the valence edge of 4H-SiC", "methods_and_checks": ["Plane-wave PAW DFT, with waves that fade out about a cutoff of 510 eV and end at 561, the one k-point (¼, ¼, ¼) and 0.01 eV of Gaussian smearing. The meta-GGA r²SCAN and the screened hybrid HSE06 each relaxed all the atoms, at a fixed lattice. Each cell is a periodic stack of 200 to 350 atoms or so, and a charge's images are corrected for in a model of layered dielectrics. Each charge has the lowest form that a search found near that site with the charge kept at the defect. Where a level lies outside the stack's gap, one of its charges is only metastable, and may lie several eV over a form that gives its carrier to the bands. A layer's band edges are calculated apart, in the same functional on a k-mesh, and lined up by the potential at its inner atoms. They are the bulk material's, and lack a thin layer's confinement, though a monolayer's are those of the lone sheet. A crystal's have r²SCAN's shift from spin–orbit coupling, which nothing else has, and a glass's lie in the tails of its bands. Against 10 measured levels of dangling bonds at Si and SiC under SiO₂, HSE06 was 0.58 eV off on average (28% of the gap). That failed our check, as it did no better between like cases than predicting no change. On Si its +1/0 levels were on average 0.31 eV too low (28%), and its 0/−1 levels 0.13 eV too high (12%). On SiC those of a C adatom over a second-layer C, which may not be the measured centre, were 2.01 eV too high (62%). On the hollow site, which was tried afterwards, its +1/0 level was 0.43 eV too low (13%), and its 0/−1 level 0.92 eV too high (28%). Against 46 measured levels of main-group defects in bulk crystals, placed in the middle of such stacks' channels, HSE06 gave a value for 43, and was 0.13 eV off on average (7% of the gap). That missed our marks, but beat predicting no change between like cases. Against 24 measured levels of transition metals placed likewise, HSE06 was 0.18 eV off on average (13% of the gap). That passed our check. Against 9 measured levels in insulators, which are less surely assigned, HSE06 gave a value for 7, and was 0.54 eV off on average (8% of the insulator's calculated gap), mostly too low. That missed our marks, but beat predicting no change between like cases. Against 36 measured valence offsets at insulators, HSE06 was 0.73 eV off on average (36% of their size), mostly too low. That missed our marks, but beat predicting no change between like cases. HSE06's isotropic hyperfine couplings were a median of 22% from 9 measured ones. That missed our marks, but beat predicting no change between like cases. On SiO₂ on the polar faces of 4H-SiC (model 2): The disorder of so small a cell leaves a built-in field of about 0.6 V/nm in the film, in HSE06, which shifts its levels with depth."], "members": [{"member": "a dangling bond on C, backed by three Si (a C adatom over a second-layer C), 0.4 Å into the amorphous SiO₂ from interface 1, the Si face, (0001), of 4H-SiC under SiO₂ (at H182)", "HSE06": 3.37, "HISS": 3.91, "TASK": 3.04, "r²SCAN": 2.94}, {"member": "a dangling bond on C, backed by three Si, 0.9 Å into the 4H-SiC from interface 2, the C face, (000-1), of 4H-SiC under SiO₂ (at H184)", "HSE06": 1.78, "HISS": 2.2, "TASK": 1.36, "r²SCAN": 1.38}, {"member": "a dangling bond on C, backed by three Si, 1.0 Å into the 4H-SiC from interface 2, the C face, (000-1), of 4H-SiC under SiO₂ (at H185)", "HSE06": 1.58, "HISS": 1.99, "TASK": 1.22, "r²SCAN": 1.21}, {"member": "a dangling bond on Si, backed by three C, 0.8 Å into the 4H-SiC from interface 1, the Si face, (0001), of 4H-SiC under SiO₂ (at H183)", "HSE06": 2.93, "HISS": 3.43, "TASK": 2.77, "r²SCAN": 2.52}], "agreement": {"margin": 0.05, "HISS against HSE06": {"on_each_member's_sign": {"agree": 4, "disagree": 0}, "on_each_pair's_order": {"agree": 6, "disagree": 0}, "mean_difference": 0.468, "mean_absolute_difference_as_percent_of_the_mean_size": 19.4, "mean_absolute_difference_in_changes_between_members_as_percent_of_their_mean_size": 7.2}, "TASK against HSE06": {"on_each_member's_sign": {"agree": 4, "disagree": 0}, "on_each_pair's_order": {"agree": 6, "disagree": 0}, "mean_difference": -0.318, "mean_absolute_difference_as_percent_of_the_mean_size": 13.1, "mean_absolute_difference_in_changes_between_members_as_percent_of_their_mean_size": 12.4}, "r²SCAN against HSE06": {"on_each_member's_sign": {"agree": 4, "disagree": 0}, "on_each_pair's_order": {"agree": 6, "disagree": 0}, "mean_difference": -0.403, "mean_absolute_difference_as_percent_of_the_mean_size": 16.7, "mean_absolute_difference_in_changes_between_members_as_percent_of_their_mean_size": 2.9}}}, {"quantity": "the formation energy of charge +1, in eV, from the site with its H, with atoms exchanged with their elements and the Fermi level at the valence edge of 4H-SiC", "methods_and_checks": ["Plane-wave PAW DFT, with waves that fade out about a cutoff of 510 eV and end at 561, the one k-point (¼, ¼, ¼) and 0.01 eV of Gaussian smearing. The meta-GGA r²SCAN and the screened hybrid HSE06 each relaxed all the atoms, at a fixed lattice. Each cell is a periodic stack of 200 to 350 atoms or so, and a charge's images are corrected for in a model of layered dielectrics. Each charge has the lowest form that a search found near that site with the charge kept at the defect. Where a level lies outside the stack's gap, one of its charges is only metastable, and may lie several eV over a form that gives its carrier to the bands. A layer's band edges are calculated apart, in the same functional on a k-mesh, and lined up by the potential at its inner atoms. They are the bulk material's, and lack a thin layer's confinement, though a monolayer's are those of the lone sheet. A crystal's have r²SCAN's shift from spin–orbit coupling, which nothing else has, and a glass's lie in the tails of its bands. Against 10 measured levels of dangling bonds at Si and SiC under SiO₂, HSE06 was 0.58 eV off on average (28% of the gap). That failed our check, as it did no better between like cases than predicting no change. On Si its +1/0 levels were on average 0.31 eV too low (28%), and its 0/−1 levels 0.13 eV too high (12%). On SiC those of a C adatom over a second-layer C, which may not be the measured centre, were 2.01 eV too high (62%). On the hollow site, which was tried afterwards, its +1/0 level was 0.43 eV too low (13%), and its 0/−1 level 0.92 eV too high (28%). Against 46 measured levels of main-group defects in bulk crystals, placed in the middle of such stacks' channels, HSE06 gave a value for 43, and was 0.13 eV off on average (7% of the gap). That missed our marks, but beat predicting no change between like cases. Against 24 measured levels of transition metals placed likewise, HSE06 was 0.18 eV off on average (13% of the gap). That passed our check. Against 9 measured levels in insulators, which are less surely assigned, HSE06 gave a value for 7, and was 0.54 eV off on average (8% of the insulator's calculated gap), mostly too low. That missed our marks, but beat predicting no change between like cases. Against 36 measured valence offsets at insulators, HSE06 was 0.73 eV off on average (36% of their size), mostly too low. That missed our marks, but beat predicting no change between like cases. HSE06's isotropic hyperfine couplings were a median of 22% from 9 measured ones. That missed our marks, but beat predicting no change between like cases. On SiO₂ on the polar faces of 4H-SiC (model 2): The disorder of so small a cell leaves a built-in field of about 0.6 V/nm in the film, in HSE06, which shifts its levels with depth."], "members": [{"member": "a dangling bond on C, backed by three Si (a C adatom over a second-layer C), 0.4 Å into the amorphous SiO₂ from interface 1, the Si face, (0001), of 4H-SiC under SiO₂ (at H182)", "HSE06": -0.11, "HISS": -0.43, "r²SCAN": 0.23}, {"member": "a dangling bond on C, backed by three Si, 0.9 Å into the 4H-SiC from interface 2, the C face, (000-1), of 4H-SiC under SiO₂ (at H184)", "HSE06": 2.51, "HISS": 2.49}, {"member": "a dangling bond on C, backed by three Si, 1.0 Å into the 4H-SiC from interface 2, the C face, (000-1), of 4H-SiC under SiO₂ (at H185)", "HSE06": 2.37, "HISS": 2.38}, {"member": "a dangling bond on Si, backed by three C, 0.8 Å into the 4H-SiC from interface 1, the Si face, (0001), of 4H-SiC under SiO₂ (at H183)", "HSE06": -0.29, "HISS": -0.5, "r²SCAN": 0.17}], "agreement": {"margin": 0.05, "all methods": {"on_each_member's_sign": {"agree": 2, "disagree": 2}, "on_each_pair's_order": {"agree": 6, "disagree": 0}}, "HISS against HSE06": {"on_each_member's_sign": {"agree": 4, "disagree": 0}, "on_each_pair's_order": {"agree": 6, "disagree": 0}, "mean_difference": -0.135, "mean_absolute_difference_as_percent_of_the_mean_size": 10.6, "mean_absolute_difference_in_changes_between_members_as_percent_of_their_mean_size": 10.8}, "r²SCAN against HSE06": {"on_each_member's_sign": {"agree": 0, "disagree": 2}, "on_each_pair's_order": {"agree": 1, "disagree": 0}, "mean_difference": 0.4, "mean_absolute_difference_as_percent_of_the_mean_size": 200.0, "mean_absolute_difference_in_changes_between_members_as_percent_of_their_mean_size": 66.7}}}, {"quantity": "the formation energy of charge 0, in eV, from the site with its H, with atoms exchanged with their elements", "methods_and_checks": ["Plane-wave PAW DFT, with waves that fade out about a cutoff of 510 eV and end at 561, the one k-point (¼, ¼, ¼) and 0.01 eV of Gaussian smearing. The meta-GGA r²SCAN and the screened hybrid HSE06 each relaxed all the atoms, at a fixed lattice. Each cell is a periodic stack of 200 to 350 atoms or so, and a charge's images are corrected for in a model of layered dielectrics. Each charge has the lowest form that a search found near that site with the charge kept at the defect. Where a level lies outside the stack's gap, one of its charges is only metastable, and may lie several eV over a form that gives its carrier to the bands. A layer's band edges are calculated apart, in the same functional on a k-mesh, and lined up by the potential at its inner atoms. They are the bulk material's, and lack a thin layer's confinement, though a monolayer's are those of the lone sheet. A crystal's have r²SCAN's shift from spin–orbit coupling, which nothing else has, and a glass's lie in the tails of its bands. Against 10 measured levels of dangling bonds at Si and SiC under SiO₂, HSE06 was 0.58 eV off on average (28% of the gap). That failed our check, as it did no better between like cases than predicting no change. On Si its +1/0 levels were on average 0.31 eV too low (28%), and its 0/−1 levels 0.13 eV too high (12%). On SiC those of a C adatom over a second-layer C, which may not be the measured centre, were 2.01 eV too high (62%). On the hollow site, which was tried afterwards, its +1/0 level was 0.43 eV too low (13%), and its 0/−1 level 0.92 eV too high (28%). Against 46 measured levels of main-group defects in bulk crystals, placed in the middle of such stacks' channels, HSE06 gave a value for 43, and was 0.13 eV off on average (7% of the gap). That missed our marks, but beat predicting no change between like cases. Against 24 measured levels of transition metals placed likewise, HSE06 was 0.18 eV off on average (13% of the gap). That passed our check. Against 9 measured levels in insulators, which are less surely assigned, HSE06 gave a value for 7, and was 0.54 eV off on average (8% of the insulator's calculated gap), mostly too low. That missed our marks, but beat predicting no change between like cases. Against 36 measured valence offsets at insulators, HSE06 was 0.73 eV off on average (36% of their size), mostly too low. That missed our marks, but beat predicting no change between like cases. HSE06's isotropic hyperfine couplings were a median of 22% from 9 measured ones. That missed our marks, but beat predicting no change between like cases. On SiO₂ on the polar faces of 4H-SiC (model 2): The disorder of so small a cell leaves a built-in field of about 0.6 V/nm in the film, in HSE06, which shifts its levels with depth."], "members": [{"member": "a dangling bond on C, backed by three Si (a C adatom over a second-layer C), 0.4 Å into the amorphous SiO₂ from interface 1, the Si face, (0001), of 4H-SiC under SiO₂ (at H182)", "HSE06": 2.41, "HISS": 2.45, "r²SCAN": 2.28}, {"member": "a dangling bond on C, backed by three Si, 0.9 Å into the 4H-SiC from interface 2, the C face, (000-1), of 4H-SiC under SiO₂ (at H184)", "HSE06": 2.26, "HISS": 2.28, "r²SCAN": 2.15}, {"member": "a dangling bond on C, backed by three Si, 1.0 Å into the 4H-SiC from interface 2, the C face, (000-1), of 4H-SiC under SiO₂ (at H185)", "HSE06": 2.1, "HISS": 2.14, "r²SCAN": 1.98}, {"member": "a dangling bond on Si, backed by three C, 0.8 Å into the 4H-SiC from interface 1, the Si face, (0001), of 4H-SiC under SiO₂ (at H183)", "HSE06": 1.48, "HISS": 1.57, "r²SCAN": 1.44}], "agreement": {"margin": 0.05, "all methods": {"on_each_member's_sign": {"agree": 4, "disagree": 0}, "on_each_pair's_order": {"agree": 6, "disagree": 0}}, "HISS against HSE06": {"on_each_member's_sign": {"agree": 4, "disagree": 0}, "on_each_pair's_order": {"agree": 6, "disagree": 0}, "mean_difference": 0.0475, "mean_absolute_difference_as_percent_of_the_mean_size": 2.3, "mean_absolute_difference_in_changes_between_members_as_percent_of_their_mean_size": 7.1}, "r²SCAN against HSE06": {"on_each_member's_sign": {"agree": 4, "disagree": 0}, "on_each_pair's_order": {"agree": 6, "disagree": 0}, "mean_difference": -0.1, "mean_absolute_difference_as_percent_of_the_mean_size": 4.8, "mean_absolute_difference_in_changes_between_members_as_percent_of_their_mean_size": 9.5}}}, {"quantity": "the formation energy of charge −1, in eV, from the site with its H, with atoms exchanged with their elements and the Fermi level at the valence edge of 4H-SiC", "methods_and_checks": ["Plane-wave PAW DFT, with waves that fade out about a cutoff of 510 eV and end at 561, the one k-point (¼, ¼, ¼) and 0.01 eV of Gaussian smearing. The meta-GGA r²SCAN and the screened hybrid HSE06 each relaxed all the atoms, at a fixed lattice. Each cell is a periodic stack of 200 to 350 atoms or so, and a charge's images are corrected for in a model of layered dielectrics. Each charge has the lowest form that a search found near that site with the charge kept at the defect. Where a level lies outside the stack's gap, one of its charges is only metastable, and may lie several eV over a form that gives its carrier to the bands. A layer's band edges are calculated apart, in the same functional on a k-mesh, and lined up by the potential at its inner atoms. They are the bulk material's, and lack a thin layer's confinement, though a monolayer's are those of the lone sheet. A crystal's have r²SCAN's shift from spin–orbit coupling, which nothing else has, and a glass's lie in the tails of its bands. Against 10 measured levels of dangling bonds at Si and SiC under SiO₂, HSE06 was 0.58 eV off on average (28% of the gap). That failed our check, as it did no better between like cases than predicting no change. On Si its +1/0 levels were on average 0.31 eV too low (28%), and its 0/−1 levels 0.13 eV too high (12%). On SiC those of a C adatom over a second-layer C, which may not be the measured centre, were 2.01 eV too high (62%). On the hollow site, which was tried afterwards, its +1/0 level was 0.43 eV too low (13%), and its 0/−1 level 0.92 eV too high (28%). Against 46 measured levels of main-group defects in bulk crystals, placed in the middle of such stacks' channels, HSE06 gave a value for 43, and was 0.13 eV off on average (7% of the gap). That missed our marks, but beat predicting no change between like cases. Against 24 measured levels of transition metals placed likewise, HSE06 was 0.18 eV off on average (13% of the gap). That passed our check. Against 9 measured levels in insulators, which are less surely assigned, HSE06 gave a value for 7, and was 0.54 eV off on average (8% of the insulator's calculated gap), mostly too low. That missed our marks, but beat predicting no change between like cases. Against 36 measured valence offsets at insulators, HSE06 was 0.73 eV off on average (36% of their size), mostly too low. That missed our marks, but beat predicting no change between like cases. HSE06's isotropic hyperfine couplings were a median of 22% from 9 measured ones. That missed our marks, but beat predicting no change between like cases. On SiO₂ on the polar faces of 4H-SiC (model 2): The disorder of so small a cell leaves a built-in field of about 0.6 V/nm in the film, in HSE06, which shifts its levels with depth."], "members": [{"member": "a dangling bond on C, backed by three Si (a C adatom over a second-layer C), 0.4 Å into the amorphous SiO₂ from interface 1, the Si face, (0001), of 4H-SiC under SiO₂ (at H182)", "HSE06": 5.79, "HISS": 6.36, "r²SCAN": 5.22}, {"member": "a dangling bond on C, backed by three Si, 0.9 Å into the 4H-SiC from interface 2, the C face, (000-1), of 4H-SiC under SiO₂ (at H184)", "HSE06": 4.03, "HISS": 4.48, "r²SCAN": 3.53}, {"member": "a dangling bond on C, backed by three Si, 1.0 Å into the 4H-SiC from interface 2, the C face, (000-1), of 4H-SiC under SiO₂ (at H185)", "HSE06": 3.69, "HISS": 4.13, "r²SCAN": 3.2}, {"member": "a dangling bond on Si, backed by three C, 0.8 Å into the 4H-SiC from interface 1, the Si face, (0001), of 4H-SiC under SiO₂ (at H183)", "HSE06": 4.41, "HISS": 5.0, "r²SCAN": 3.96}], "agreement": {"margin": 0.05, "all methods": {"on_each_member's_sign": {"agree": 4, "disagree": 0}, "on_each_pair's_order": {"agree": 6, "disagree": 0}}, "HISS against HSE06": {"on_each_member's_sign": {"agree": 4, "disagree": 0}, "on_each_pair's_order": {"agree": 6, "disagree": 0}, "mean_difference": 0.513, "mean_absolute_difference_as_percent_of_the_mean_size": 11.4, "mean_absolute_difference_in_changes_between_members_as_percent_of_their_mean_size": 8.5}, "r²SCAN against HSE06": {"on_each_member's_sign": {"agree": 4, "disagree": 0}, "on_each_pair's_order": {"agree": 6, "disagree": 0}, "mean_difference": -0.503, "mean_absolute_difference_as_percent_of_the_mean_size": 11.2, "mean_absolute_difference_in_changes_between_members_as_percent_of_their_mean_size": 5.5}}}]}